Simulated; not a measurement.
{"formula": "CrCoRh6", "space_group": "P4/mmm", "property": "vacancy", "of": {"defect": "Rh vacancy", "site": ["Rh", "2f", 0, 0.5, 0], "charge": 0}, "method": {"name": "r²SCAN supercell, relaxed in a fixed cell", "program": "dft", "known_error": "In 25 pure metals the vacancy's energy was 0.3 eV from the measured one on average and up to 1.1 eV off; no alloy or metallic compound was checked, and of magnetic compounds only two oxides, whose O vacancies were 0.3 and 0.9 eV too high."}, "notes": ["It is in an antiferromagnetic supercell of 64 atoms that repeats every 10.6 Å.", "An element's sites are numbered in the order in which the structure lists them.", "The remaining notes are on the crystal's structure and ground state.", "r²SCAN puts the magnetic metals Cr, Fe and Co too low in energy beside many of their compounds, so one that has been made can seem unstable, most of all where that element is among its competing phases.", "r²SCAN can give a metal moments that are too large, or that the real one lacks, and can choose the wrong order."], "caution": "Some of these results are doubtful; see the notes after them.", "values": {"formation_energy_with_its_atom_put_in_its_element_eV": 1.95, "the_same_with_no_atom_moved_eV": 1.98, "element_as": "fcc Rh (space group Fm-3m)", "change_of_net_moment_muB": 0.1}, "structure": {"cell": {"a": 5.338, "c": 3.753}, "sites": [["Cr", "1a", 0, 0, 0], ["Co", "1c", 0.5, 0.5, 0], ["Rh", "2f", 0, 0.5, 0], ["Rh", "4k", 0.2497, 0.2497, 0.5]], "relaxed_in": "r²SCAN", "starting_structure": "a calculated one from the Alexandria database"}, "ground_state": {"method": "r²SCAN", "program": "dft", "energy_above_hull_meV_per_atom": 19, "magnetic_order": "antiferromagnetic"}, "notes_on_the_results": {"notes": ["Of the sites that DFT relaxed, the cheapest is Rh1.", "Relaxing moves the nearest atoms: 8 Rh by 0.01 Å inwards; 2 Cr by 0.03 Å inwards; 2 Co by 0.04 Å inwards.", "A learned potential (PET-OMat) gave DFT its first guesses, and found no other low minimum by pushing the atoms around this vacancy. The potential also relaxed nearby atoms of other elements into the empty site. Only its lowest result was a further starting structure for DFT, with one Co moved in from 4.6 Å away, though the nearest Co lies at 2.7 Å. That gave no clearly lower form. Also relaxed: Rh1 from a starting structure with another element's atom in the empty site, 0.07 eV higher (its largest move is Co's 4.61 Å and its shortest new contact is Co–Co at 2.63 Å); Rh2, 0.18 eV higher (its largest move is Co's 0.03 Å).", "The crystal lies above a mixture that has elemental Rh, so Rh's chemical potential in it may be above the element's, which would raise the energy by as much."]}, "run_times": {"this_property": ["The learned potential PET-OMat, relaxations of a supercell with a vacancy (63 atoms, 2 defect positions): 33 s on 16 vCPUs (AMD EPYC).", "r²SCAN relaxation in a fixed cell, 3 runs (16 k-points, spin-polarised, 4 steps): from 47 s (64 atoms) to 2.5 min (63 atoms) on 16 vCPUs, summing to 5.5 min.", "r²SCAN single point, 5 runs (spin-polarised): from 42 s (16 atoms, 768 k-points) to 12 min (63 atoms, 192 k-points) on 16 vCPUs, summing to 18 min.", "r²SCAN single point (16 atoms, 64 k-points, spin-polarised): 31 s on 4 vCPUs (Intel Xeon).", "r²SCAN relaxation in a fixed cell, 2 runs (63 atoms, 16 k-points, spin-polarised): 9.2 min (5 steps) and 13 min (4 steps) on 16 vCPUs (Intel Xeon).", "r²SCAN single point (63 atoms, 16 k-points, spin-polarised): 8.7 min on 4 vCPUs (Intel Xeon).", "r²SCAN single point (63 atoms, 192 k-points, spin-polarised): 10 min on 32 vCPUs (Intel Xeon).", "Together these used 18 vCPU-hours.", "Its runs, timed or not, include those on the perfect crystal, but not any shared ones behind its element's energy.", "Besides those, the learned potential PET-OMat, relaxations with an atom of another element moved into the empty site: 5 min on 16 vCPUs (AMD EPYC), for 64 vacancies at once."]}}